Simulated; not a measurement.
{"formula": "Cs2NaCu2Cl6", "space_group": "C2/m", "property": "magnetic ground state among collinear orders", "method": {"name": "r²SCAN+U+rVV10 (U = 3 eV on Cu)", "program": "dft", "known_error": "It can choose the wrong order, or give one to a crystal that really has none, and on three antiferromagnets of divalent Cu in our tests, r²SCAN with a U made the strongest coupling 1.3 to 1.9 times the measured one. Its competing phases and elements may have used any of our builds. Put on one zero, their energies agreed within 0.13 meV per atom in nine of ten, but about one magnetic run in fifty ended in another state."}, "notes": ["The moments are spins alone, and a site's is that within a sphere whose radius is about 0.4 of its atom's shortest bond.", "A label such as Cl1 counts that element's sites, in the structure's order."], "caution": "Some of these results are doubtful; see the notes after them.", "structure": {"cell": {"a": 13.01, "b": 7.179, "c": 7.588, "beta": 119.53}, "sites": [["Cs", "4i", 0.2306, 0, 0.7121], ["Na", "2a", 0, 0, 0], ["Cu", "4i", 0.4302, 0, 0.2884], ["Cl", "4i", 0.2435, 0, 0.2046], ["Cl", "8j", 0.0281, 0.252, 0.2866]], "relaxed_in": "r²SCAN+U+rVV10 (U = 3 eV on Cu)", "starting_structure": "a calculated one from the Alexandria database"}, "values": {"magnetic_order": "ferromagnetic", "kind_of_order_is_decided_in_this_method": false, "net_moment_μB_per_formula_unit": 1.0, "magnetisation_T": 0.038, "site_moments_μB": {"Cu": 0.3, "Cl1": 0.03, "Cl2": 0.06}, "spin_polarisation_at_fermi_level_percent": -100, "whole_band_gap_of_the_insulating_spin_eV": 4.49, "list_of_orders": [{"order": "parallel spins", "energy_meV_per_magnetic_atom": 0}, {"order": "spins opposed in none of the Cu–Cu pairs at 2.80 Å, all at 5.50 Å and all at 5.81 Å", "energy_meV_per_magnetic_atom": 0.1}, {"order": "spins opposed in none of the Cu–Cu pairs at 2.80 Å, none at 5.50 Å and all at 5.81 Å", "energy_meV_per_magnetic_atom": 0.4}, {"order": "spins opposed in none of the Cu–Cu pairs at 2.80 Å, all at 5.50 Å and none at 5.81 Å", "energy_meV_per_magnetic_atom": 0.7}, {"order": "spins opposed in all of the Cu–Cu pairs at 2.80 Å, none at 5.50 Å and none at 5.81 Å", "energy_meV_per_magnetic_atom": 1.1}]}, "ground_state": {"method": "r²SCAN+U+rVV10", "program": "dft", "energy_above_hull_meV_per_atom": 52}, "notes_on_the_results": {"notes": ["By their coarse meshes of k-points, the list's energies can be several meV off.", "The polarisation is averaged over about 0.1 eV, and is negative since it favours the minority spin.", "The crystal's relaxation moved far from the starting structure.", "The magnetic order is undecided, since the lowest states are too close to rank with confidence. One of them has opposed spins and no net moment, and the values are for another.", "This is the lowest state found from 19 collinear starts. The list's distances and energies, per Cu, are from rougher runs with fewer k-points, on the structure relaxed from parallel spins. With the full k-points, and relaxed only where that promised a gain, the best other state lies 0.1 meV per Cu higher. The list leaves out further states, from +1.1 up.", "The electrons with a U may settle in several states, and this is the lowest that a search found in this cell.", "The ground state's Fermi level lies about 0.2 eV above a gap of about 0.6 eV, with 1 electron between them for every 11 atoms, and about 0.2 eV below a gap of about 3.5 eV, with 1 hole between them for every 11 atoms. It is a half-metal, with its gap in the majority spin.", "The crystal comes out as a metal with its U, which suits insulators: a U favours moments, and an order of charges or orbitals that would open a gap can be missed."]}}